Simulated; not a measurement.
{"formula": "ZnWF6", "space_group": "R-3", "property": "lattice thermal conductivity", "of": {"temperature_K": 600}, "method": {"name": "the phonons' Boltzmann equation with three-phonon, four-phonon and isotope scattering but none by spins, and wave-like tunnelling between branches, on forces from r²SCAN+U", "program": "The DFT code, phono3py 4.13 and FourPhonon 1.3, with our own scripts for the force constants", "known_error": "Our test against measurement left out runs that failed such a check."}, "notes": ["The crystal is taken as perfectly ordered, and any mixing of its elements on one kind of site, as in a solid solution, would usually lower the conductivity, and greatly if their masses differ widely.", "The forces are those of the ferromagnetic state that was calculated, at 0 K. Heat that the spins carry is left out, and so is their scattering of phonons. That scattering would lower the lattice's part, above all where the spins are disordered. In our test at 300 K, MnF₂, MnO and MnTe, and NiO and Fe₂O₃ with a U, came out at 0.7 to 1.4 times their measured conductivities, but Cr₂O₃ at 3.4 times.", "Wavevectors q are in the reciprocal axes of the conventional cell.", "The values leave out spin–orbit coupling.", "The remaining notes are on the crystal's structure and ground state.", "The gap in r²SCAN+U may be too narrow, but a U on Mo or W can also open a gap in a crystal that is really a metal.", "The magnetic orders were compared without spin–orbit coupling, which is strong on W, and can change which is lowest.", "r²SCAN+U can choose the wrong magnetic order, or give one to a crystal that really has none."], "caution": "Some of these results are doubtful; see the notes after them.", "structure": {"cell": {"a": 5.075, "c": 14.202}, "sites": [["Zn", "3a", 0, 0, 0], ["W", "3b", 0, 0, 0.5], ["F", "18f", 0.0069, 0.3712, 0.2503]], "relaxed_in": "r²SCAN+U (U = 3 eV on W)", "starting_structure": "a calculated one from the Materials Project"}, "values": {"conductivity_W_per_m_K": null}, "ground_state": {"method": "r²SCAN+U", "program": "dft", "energy_above_hull_meV_per_atom": 0, "magnetic_order": "ferromagnetic", "kind_of_order_is_decided_in_this_method": false}, "notes_on_the_results": {"notes": ["The conductivity isn't settled, since the fitted force constants miss the cubic forces by 27.7%, where the limit is 25%. That is a failure of the fit, which in a magnet or a metal can come of the electrons changing their state as the atoms move.", "In displacements as large as thermal motion's at 600 K the cubic forces are 31.4% of the harmonic ones, and we trust force constants of the lattice at rest only up to 30%. Its phonons' widths are on average 14.3% of their frequencies, where we trust this perturbation theory only up to 8%. The solution itself came to 2.08 W/(m K), as a mean over directions. That and the figures below may be far off, and count as no values. In our tests, crystals that were too anharmonic mostly came out at 0.4 to 0.9 times their measured conductivities, but CuI at 4 times. The force constants were fitted to the forces in 170 randomly displaced supercells, with Born charges found by perturbation theory with PBEsol+U, on the crystal as relaxed in that, with a U of 6.2 eV on W.", "By direction, the solution came to 1.87 W/(m K) in the plane of a and b, and 2.51 along c.", "The heat capacity is 3.00 MJ/(m³ K). In displacements as large as classical thermal motion's, the cubic forces are 31% of the harmonic ones. The strongest bonds set that figure, which says little of a loosely held atom. Over all the modes, most of which carry little heat, the phonons' widths are on average 14.3% of their frequencies. Four-phonon collisions make 20% of the scattering of those that carry the heat.", "Half of the heat is carried by phonons below 57 cm⁻¹, and nine tenths below 197, in a spectrum that reaches 645. Half is carried by free paths of over 3.9 nm, in modes that hold 2.9% of the heat capacity. Half is carried by phonons that are faster than 2.6 km/s, and half by those that live longer than 1.5 ps. These medians follow whichever modes still carry the heat, so more scattering can raise them.", "By frequency, in steps of 50 cm⁻¹ from zero, the shares of the heat are 42, 39, 6, 3, 3, 2 and 0%, with 5% above 350. By branch, counted from the lowest at each wavevector, the first 6 carry 28, 31, 23, 1, 1 and 3%, and the other 18 together 13%.", "These are the 8 modes with the largest shares of the heat on this mesh of 1,089 wavevectors, each with its number of equivalent wavevectors, its frequency, speed and lifetime, and their joint share: branch 2 at q = (1/11, 0, 0), ×6, 15 cm⁻¹, 3.4 km/s, 18 ps, 5.2%; branch 3 at q = (1/11, 0, 0), ×6, 22 cm⁻¹, 3.9 km/s, 6.6 ps, 2.5%; branch 1 at q = (1/11, 0, 0), ×6, 13 cm⁻¹, 2.9 km/s, 11 ps, 2.5%; branch 2 at q = (0, 1/11, 1/3), ×6, 20 cm⁻¹, 2.6 km/s, 9.7 ps, 1.7%; branch 3 at q = (1/11, 0, 1/3), ×6, 38 cm⁻¹, 3.7 km/s, 4.3 ps, 1.4%; branch 3 at q = (0, 0, 1/3), ×2, 32 cm⁻¹, 4.0 km/s, 7.7 ps, 1.3%; branch 2 at q = (2/11, 0, 0), ×6, 31 cm⁻¹, 3.3 km/s, 5.3 ps, 1.1%; branch 2 at q = (1/11, 1/11, 1/3), ×6, 31 cm⁻¹, 3.2 km/s, 5.0 ps, 1.0%. The modes nearest Γ also stand for the longer waves that the mesh misses, so their shares, and those of the lowest frequencies, depend on the mesh. The four-phonon rates are sampled at random, so the lifetime and share of a mode that is scattered mostly that way can be far off.", "It would be 19% higher without four-phonon scattering, the same with one isotope of each element, and 1% lower by relaxation times, which treat every collision as resisting the flow. Tunnelling between modes gives 30% of it, or 0.63 W/(m K), which is left out of the shares of the heat above. Our own correction for the longest sound waves, which phono3py's mesh samples poorly, gives 5% of the conductivity. In grains of 100 nm, whose walls scatter every phonon, it is 1.96 W/(m K), or 94% as much. That includes 0.63 W/(m K) of tunnelling, which was calculated again with the walls' scattering added to the modes' widths. Of the heat in those grains, tunnelling aside, half is carried below 61 cm⁻¹ and nine tenths below 222, and the lowest three branches carry 80%. With tunnelling, the conductivity within such a grain is 1.77 W/(m K) along a, 1.77 along b and 2.34 along c. Tunnelling isn't calculated again for the mean values without four-phonon scattering and with one isotope of each element, but is held at 0.63 W/(m K).", "By the fitted force constants, the lowest optical mode at Γ is 119 cm⁻¹, with 100% of its kinetic energy on F; and the lowest mode of the waves that double the cell, at q = (0, 1/2, 1), is 49 cm⁻¹, with 56% of its kinetic energy on W, 23% on F and 21% on Zn. A mode can be low because its atoms are heavy, so these shares needn't show which atom is held most loosely.", "At 600 K its phonons are strongly damped. Heat then also shifts their frequencies, which is left out, and can change the value by a third or more.", "A separate calculation of its harmonic spectrum, by frozen waves, found no imaginary mode at its own wavevectors.", "The remaining notes are on the crystal's structure and ground state.", "The magnetic order is undecided, since the lowest states are too close to rank with confidence.", "The gap depends on the order: in r²SCAN+U and on the same k-points, another state, with opposed spins and no net moment, has a gap that is 0.05 eV wider."]}, "run_times": {"this_property": ["Drawing of randomly displaced supercells: 2 s on 4 vCPUs (AMD EPYC).", "r²SCAN+U single point, 112 runs (spin-polarised): from 14 s (32 atoms, 12 k-points) to 1.9 min (40 atoms, 12 k-points) on 16 vCPUs (AMD EPYC), summing to 54 min.", "r²SCAN+U single point, 62 runs (spin-polarised): from 22 s to 88 s (both of those: 24 atoms, 12 k-points) on 4 vCPUs (AMD EPYC), summing to 45 min.", "PBEsol+U single point, 5 runs (8 atoms, spin-polarised): from 4 s (4×4×4 k-mesh, light settings) to 13 s (7×7×7 k-mesh) on 4 vCPUs (AMD EPYC), summing to 38 s.", "PBEsol+U search for the lowest filling of the orbitals, 2 runs (8 atoms, 25 k-points, spin-polarised, light settings): 3 to 10 s each on 4 vCPUs (AMD EPYC).", "PBEsol+U relaxation (8 atoms, 98 k-points, spin-polarised, 7 steps): 13 s on 4 vCPUs (AMD EPYC).", "PBEsol+U single point with band energies, 2 runs (8 atoms, 7×7×7 k-mesh, spin-polarised): 12 s (bands at 10 k-points) and 19 s (bands at 92 k-points) on 4 vCPUs (AMD EPYC).", "PBEsol+U DFPT permittivity and Born charges with their ground state (8 atoms, 98 k-points, further k-points of its own for the field's response, spin-polarised): 25 s on 16 vCPUs (AMD EPYC).", "phono3py and FourPhonon, phonon Boltzmann transport with three-phonon scattering and randomly sampled four-phonon processes, after a fit of force constants to given forces (8 atoms, 1,089 three-phonon q-points): 3.5 min on 16 vCPUs (AMD EPYC).", "Together these used 19 vCPU-hours."]}}